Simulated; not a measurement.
{"formula": "SrIn4", "space_group": "Cmcm", "property": "plasma frequency and Fermi velocity", "method": {"name": "r²SCAN", "program": "The DFT code and BoltzTraP2 26.3.1", "known_error": "In our tests on 28 metals, its plasma frequencies missed the measured ones by 13% in the median and were mostly too high, most of all in the magnets Fe and FeSn, at 1.7 and 2.6 times the measured."}, "notes": ["BoltzTraP2 interpolated the bands from 2269 irreducible k-points. The sums over the Fermi surface are at 300 K, without spin–orbit coupling. The plasma frequency is Drude's, unscreened. All electrons are taken to have one mean free path λ, which isn't calculated. Correlations that make electrons heavier are left out."], "caution": "The crystal's structure or ground state is in some doubt; see the notes after the results.", "values": {"plasma_frequency_eV": 5.58, "rms_fermi_velocity_1e5_m_per_s": 8.61, "resistivity_times_mean_free_path_1e-16_ohm_m2": 14.3, "lowest_plasma_frequency_eV": 4.85, "highest_plasma_frequency_eV": 6.22, "resistivity_times_mean_free_path_along_best_axis_1e-16_ohm_m2": 12.0, "resistivity_times_mean_free_path_along_worst_axis_1e-16_ohm_m2": 18.5}, "structure": {"cell": {"a": 4.509, "b": 16.634, "c": 7.584}, "sites": [["Sr", "4c", 0, 0.3851, 0.25], ["In", "4a", 0, 0, 0], ["In", "4c", 0, 0.5908, 0.25], ["In", "8f", 0, 0.1927, 0.0537]], "relaxed_in": "r²SCAN", "starting_structure": "a calculated one from the Alexandria database"}, "ground_state": {"method": "r²SCAN", "program": "dft", "energy_above_hull_meV_per_atom": 77, "magnetic_order": "none"}, "notes_on_the_results": {"notes": ["The plasma frequency is 6.22 eV along a, 5.59 along b and 4.85 along c, with a root mean square of 5.58. On their own k-mesh, these sums have 0.46 states per eV and atom at the Fermi level.", "The resistivity times λ is 12.0 × 10⁻¹⁶ Ω m² along a, 13.8 along b and 18.5 along c, with a harmonic mean of 14.3.", "The remaining notes are on the crystal's structure and ground state.", "The crystal lies 77 meV per atom above another structure of this formula, one from the Materials Project in space group I4/mmm."]}, "run_times": {"this_property": ["r²SCAN single point with band energies, 9 runs (10 atoms, 162 k-points): from 14 s (bands at 56 k-points) to 3.9 min (bands at 2,269 k-points) on 16 vCPUs, summing to 6.7 min.", "BoltzTraP2, band interpolation and Boltzmann transport, 5 runs (10 atoms, 7 bands): from 5 s (56 irreducible k-points) to 46 s (2,269 irreducible k-points) on 4 vCPUs (AMD EPYC), summing to 74 s.", "Together these used 1.9 vCPU-hours."]}}